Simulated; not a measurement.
{"formula": "ScZn2Al2", "space_group": "I4/mmm", "property": "Bader charges", "method": {"name": "r²SCAN, with Bader's analysis of the density", "program": "our DFT code", "known_error": "In our tests on over 100 crystals, our DFT code's and VASP's mean charges of an element differed by 0.01 e in the median, and by about 0.3 e at most, in perchlorates, where our DFT code's match a calculation with all the electrons."}, "notes": ["A Bader charge is not an oxidation state: in a salt it's usually smaller, and in an alloy it also counts how the atoms share the space.", "Our own script averages the atoms' charges, and gives any maximum of the density on a bond between two like atoms of a non-metal or metalloid to those atoms.", "Electrons between the atoms, as in an electride, count as an atom's unless the density has a maximum there."], "structure": {"cell": {"a": 3.936, "c": 10.995}, "sites": [["Sc", "2a", 0, 0, 0], ["Zn", "4e", 0, 0, 0.3948], ["Al", "4d", 0, 0.5, 0.25]], "relaxed_in": "r²SCAN", "starting_structure": "a calculated one from the Open Quantum Materials Database"}, "values": {"mean_charges_e": {"Sc": 1.56, "Zn": -1.77, "Al": 0.99}, "mean_basin_volumes_Å3": {"Sc": 12.9, "Zn": 24.1, "Al": 12.0}}, "ground_state": {"method": "r²SCAN", "program": "our DFT code", "energy_above_hull_meV_per_atom": 57, "magnetic_order": "none"}, "run_times": {"this_property": ["Our DFT code, r²SCAN single point with Bader charges (5 atoms, 972 k-points): 12 s on 4 vCPUs (AMD EPYC)."]}}